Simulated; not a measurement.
{"formula": "Li2GeO3", "space_group": "C2/m", "property": "relaxed structure and formation energy", "method": {"name": "r²SCAN", "program": "dft", "known_error": "On oxides and halides in our tests, it missed measured formation enthalpies by 0.07 eV per atom and volumes by 1% on average. Its competing phases and elements may have used any of our builds. Put on one zero, their energies agreed within 0.13 meV per atom in nine of ten, but about one magnetic run in fifty ended in another state."}, "notes": ["A learned potential took the relaxation's first steps, and DFT finished it. No distortion of lower symmetry was looked for, except any that an order of spins or orbitals brings, so the crystal may be unstable against one.", "The hull is built from a list of measured and predicted phases of these elements, in the same method. Most of those were relaxed by a learned potential and then loosely by DFT, which in a few left the potential's cell as it was.", "A label such as Li1 counts that element's sites, in the structure's order.", "The formation energy is relative to bcc Li, diamond Ge and O₂ molecules.", "The gap in r²SCAN is typically 20 to 30% too narrow, by our tests."], "caution": "Some of these results are doubtful; see the notes after them.", "structure": {"cell": {"a": 4.943, "b": 8.543, "c": 5.043, "beta": 109.38}, "sites": [["Li", "2a", 0, 0, 0], ["Li", "2d", 0, 0.5, 0.5], ["Li", "4g", 0, 0.3397, 0], ["Ge", "4h", 0, 0.1674, 0.5], ["O", "4i", 0.2142, 0, 0.7246], ["O", "8j", 0.2442, 0.1802, 0.278]], "relaxed_in": "r²SCAN", "before_relaxation": {"source": "a calculated one from the Open Quantum Materials Database", "space_group": "C2/m", "cell": {"a": 4.969, "b": 8.597, "c": 5.054, "beta": 109.43}, "sites": [["Li", "2a", 0, 0, 0], ["Li", "2d", 0, 0.5, 0.5], ["Li", "4g", 0, 0.3402, 0], ["Ge", "4h", 0, 0.1673, 0.5], ["O", "4i", 0.2169, 0, 0.7271], ["O", "8j", 0.2444, 0.1793, 0.2756]]}}, "values": {"formation_energy_eV_per_atom": -2.133, "energy_above_hull_meV_per_atom": 0, "cohesive_energy_eV_per_atom": 4.73, "band_gap_eV": 5.29, "gap_is_direct": false, "least_direct_gap_eV": 5.5, "density_g_per_cm3": 4.45, "volume_Å3_per_atom": 8.37, "magnetic_order": "none", "dimensions_of_bonding": 3, "is_polar": false, "nearest_neighbours_Å": {"Ge–O": 1.9, "Li–O": 2.01}, "neighbours": {"Li1": "6 O (2 at 2.01 and 4 at 2.16 Å) [LiO₆ octahedron, angles 82 to 98°]", "Li2": "6 O (4 at 2.07 and 2 at 2.08 Å) [LiO₆ octahedron, angles 84 to 96°]", "Li3": "6 O (2 at 2.04, 2 at 2.12 and 2 at 2.18 Å) [LiO₆ octahedron, angles 81 to 100°]", "Ge": "6 O (4 at 1.90 and 2 at 1.91 Å) [GeO₆ octahedron, angles 83 to 93°]", "O1": "2 Ge at 1.91 Å and 4 Li (1 at 2.01, 1 at 2.08 and 2 at 2.12 Å)", "O2": "2 Ge at 1.90 Å and 4 Li at 2.04 to 2.18 Å"}, "shortest_distances_of_other_pairs_Å": {"Li–Li": 2.74, "Li–Ge": 2.84, "Ge–Ge": 2.85}, "lowest_mixture_of_other_formulas": [{"formula": "Li6Ge2O7", "space_group": "P2_1/c", "share_of_atoms": 0.682, "formation_energy_eV_per_atom": -2.136, "structure_is_from": "the Materials Project"}, {"formula": "Li4Ge5O12", "space_group": "P-1", "share_of_atoms": 0.318, "formation_energy_eV_per_atom": -1.997, "structure_is_from": "the Materials Project"}], "energy_above_that_mixture_meV_per_atom": -42}, "measured": ["Measured on Li2GeO3 (Cmc21): density 3.53 g/cm³ (294 K).", "Measured on Li2GeO3 (Cmc21): density 3.5 g/cm³ (single crystal, 293 K, ultrasonic velocity).", "Measured on Li2GeO3 (phase not stated): optical gap 6.0 eV (approximate value, photoluminescence).", "Measured on Li2GeO3 (Cmc21): optical gap 6.0 eV.", "Measured on Li2GeO3 (Cmc21): volume 10.66 Å³/atom (diffraction)."], "notes_on_the_results": {"notes": ["Through their 6 O, Li1 and Li3 each share edges with 8 Li and 4 Ge, and corners with 2 Li (Li–O–Li 170°) and 4 Ge. Through its 6 O, Li2 shares edges with 6 Li and 6 Ge, and corners with 6 Li (Li–O–Li 170°). Through its 6 O, Ge shares edges with 9 Li and 3 Ge, and corners with 6 Li.", "Another structure of this formula, one built by analogy with a form of Li₂SnO₃, in space group C2/c, is level with the crystal, and has nearly the same volume.", "Another structure of this formula, a measured one (COD 8103600) in space group Cmc2_1, lies 5 meV per atom above the crystal, which counts as a tie, and its volume is about 26% larger.", "No moments survive from a start with parallel spins.", "The band gap is indirect, from the zone-boundary point k = (0, 1, 0) to Γ. The least direct gap lies at Γ. Here k is in the reciprocal axes of the conventional cell."]}, "run_times": {"relaxation_and_ground_state": ["The learned potential PET-MAD, first guess at the structure, which DFT may not use (12 atoms): 13 s on 4 vCPUs (AMD EPYC).", "r²SCAN single point, 2 runs (12 atoms): 9 s (100 k-points, spin-polarised) and 16 s (448 k-points) on 4 vCPUs (Intel Xeon).", "r²SCAN relaxation (12 atoms, 100 k-points, 5 steps): 13 s on 4 vCPUs (Intel Xeon).", "r²SCAN single point with band energies (12 atoms, 100 k-points, bands at 193 k-points): 8 s on 16 vCPUs (Intel Xeon).", "r²SCAN single point with band energies, 2 runs (12 atoms, 100 k-points): 7 s (bands at 21 k-points) and 7 s (bands at 11 k-points) on 4 vCPUs (Intel Xeon).", "Together these used 6.5 vCPU-minutes."]}}